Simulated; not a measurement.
{"formula": "LiNdGeO4", "space_group": "Pbcn", "property": "refractive index and optical absorption", "method": {"name": "r²SCAN by independent particles, moved to HSE06's gap, without excitons, local fields, phonons or spin–orbit coupling", "program": "our DFT code"}, "notes": ["The 4f electrons of Nd are held in the core, so every transition from or to them is missing, and the real crystal can absorb light below these onsets.", "The onsets share the error of HSE06's gap. In our tests on 19 crystals other than halides to which it gave over 6 eV, HSE06 missed the measured gap, mostly an edge of absorption, by 0.65 eV on average, and was usually too narrow.", "The remaining notes are on the crystal's structure and ground state.", "Nd is calculated as trivalent, with its 4f electrons held in the core, so their moment and levels are left out. Its PAW file is pslibrary's, regenerated with an added f projector that was set by agreement with VASP.", "The gap in r²SCAN is usually too narrow, but the 4f levels that are left out, above all Pr's and Tb's, can really lie inside a wide gap, and make the real one narrower still."], "structure": {"cell": {"a": 5.105, "b": 11.95, "c": 5.403}, "sites": [["Li", "4c", 0, 0.2334, 0.25], ["Nd", "4c", 0, 0.887, 0.25], ["Ge", "4c", 0, 0.611, 0.25], ["O", "8d", 0.1755, 0.2973, 0.5473], ["O", "8d", 0.2506, 0.0431, 0.4136]], "relaxed_in": "r²SCAN", "starting_structure": "a measured one from the Crystallography Open Database"}, "values": {"refractive_index_at_long_wavelengths": 1.86, "electronic_permittivity": 3.47, "refractive_index_at_589_nm": 1.89, "refractive_index_at_589_nm_by_polarisation": {"along a": 1.89, "along b": 1.9, "along c": 1.89}, "birefringence_at_long_wavelengths": 0.009, "birefringence_at_589_nm": 0.009, "abbe_number": 51, "onset_of_direct_absorption_at_1_per_μm_eV": 6.19, "onset_above_band_gap_eV": 0.09, "onset_of_direct_absorption_at_10_per_μm_eV": 6.71, "direct_absorption_at_589_nm_per_μm": 0, "efficiency_of_an_ideal_solar_cell_0.5_μm_thick_by_direct_absorption_percent": 0.0}, "ground_state": {"method": "r²SCAN", "program": "our DFT code", "energy_above_hull_meV_per_atom": 0, "magnetic_order_without_4f_moments": "none"}, "notes_on_the_results": {"notes": ["Every transition is moved up by 1.08 eV, which makes the least direct gap 6.10 eV, as in HSE06. That is also its band gap.", "The transition across r²SCAN's least direct gap, at Γ, is weak: its Kane energy 2|p|²/m is 0.86 eV, as a mean over polarisations (2.6 along a, 0.00 along b and 0.00 along c). The first transition at that point whose mean Kane energy is 1 eV or more lies 0.05 eV higher.", "Some polarisation reaches 1 per μm at 6.15 eV, and at 6.37 eV all of them do, a spread of 0.22 eV. By axis, it is first reached at 6.15 eV along a, 6.37 eV along b and 6.17 eV along c.", "Up to 13 eV, the mean ε₂, smoothed, has a peak of 5.4 at 9.7 eV."], "on_the_method": {"known_error": "We have no test with 4f electrons held in the core, and in our tests on 54 other crystals with direct gaps over 1.2 eV, it missed the refractive index measured below the gap by 3% on average."}}, "run_times": {"this_property": ["Our DFT code, HSE06 single point with band energies (28 atoms, 18 k-points, bands at 6 k-points): 2.5 min on 16 vCPUs (AMD EPYC).", "Our DFT code, r²SCAN single point with independent-particle optics, 2 runs (28 atoms, 60 k-points): 32 s (1 k-point for the optics, 69 empty bands) and 9.4 min (96 empty bands) on 4 vCPUs (AMD EPYC).", "Together these used 79 vCPU-minutes."]}}